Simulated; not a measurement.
{"formula": "RuZn2Si", "space_group": "P6_3/mmc", "property": "plasma frequency and Fermi velocity", "method": {"name": "r²SCAN", "program": "The DFT code and BoltzTraP2 26.3.1", "known_error": "In our tests on 28 metals, its plasma frequencies missed the measured ones by 13% in the median and were mostly too high, most of all in the magnets Fe and FeSn, at 1.7 and 2.6 times the measured."}, "notes": ["BoltzTraP2 interpolated the bands from 2400 irreducible k-points. The sums over the Fermi surface are at 300 K, without spin–orbit coupling. The plasma frequency is Drude's, unscreened. All electrons are taken to have one mean free path λ, which isn't calculated. Correlations that make electrons heavier are left out."], "values": {"plasma_frequency_eV": 5.36, "rms_fermi_velocity_1e5_m_per_s": 6.61, "resistivity_times_mean_free_path_1e-16_ohm_m2": 13.2, "lowest_plasma_frequency_eV": 3.52, "highest_plasma_frequency_eV": 6.08, "resistivity_times_mean_free_path_along_best_axis_1e-16_ohm_m2": 10.9, "resistivity_times_mean_free_path_along_worst_axis_1e-16_ohm_m2": 22.7}, "structure": {"cell": {"a": 3.98, "c": 8.512}, "sites": [["Ru", "2c", "1/3", "2/3", 0.25], ["Zn", "4f", "1/3", "2/3", 0.5656], ["Si", "2b", 0, 0, 0.25]], "relaxed_in": "r²SCAN", "starting_structure": "a calculated one from the Alexandria database"}, "ground_state": {"method": "r²SCAN", "program": "dft", "energy_above_hull_meV_per_atom": 89, "magnetic_order": "none"}, "notes_on_the_results": {"notes": ["The plasma frequency is 6.08 eV in the ab plane and 3.52 along c, with a root mean square of 5.36. On their own k-mesh, these sums have 0.37 states per eV and atom at the Fermi level.", "The resistivity times λ is 10.9 × 10⁻¹⁶ Ω m² in the ab plane and 22.7 along c, with a harmonic mean of 13.2."]}, "run_times": {"this_property": ["r²SCAN single point with band energies, 2 runs (8 atoms, 500 k-points): 18 s (bands at 76 k-points) and 19 s (bands at 165 k-points) on 4 vCPUs (Intel Xeon).", "r²SCAN single point with band energies, 8 runs (8 atoms, 500 k-points): from 5 s (bands at 336 k-points) to 29 s (bands at 1,200 k-points) on 16 vCPUs, summing to 82 s.", "BoltzTraP2, band interpolation and Boltzmann transport, 5 runs (8 atoms, 5 bands): from 10 s (76 irreducible k-points) to 70 s (2,400 irreducible k-points) on 4 vCPUs (AMD EPYC), summing to 2.0 min.", "Together these used 32 vCPU-minutes."]}}